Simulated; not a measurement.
{"formula": "SrZn2Sb2", "space_group": "P-3m1", "property": "point defect", "of": {"defect": "Sb vacancy"}, "method": {"name": "HSE06 supercell at one k-point, with the atoms held where r²SCAN+rVV10 left them after a search in PBEsol, and corrected for its size", "program": "VASP 6.6.1, with our DFT code for the band gap and the permittivities, and pydefect 0.10.1 for the correction", "known_error": "Seven anion vacancies' levels were 0.5 eV from measured ones on average; those tests had no host whose gap r²SCAN closes."}, "notes": ["Charges from +3 to +1 were calculated, in a supercell of 50 atoms whose images lie 10.9 Å apart. There, at one mean-value k-point, away from Γ, VASP relaxed six defect structures with PBEsol, and then, with r²SCAN+rVV10, the best at each charge that the defect held. A relaxation stops, often at its first step in the second functional, once it is predicted to gain under 4 meV more in the first or 8 meV in the second, and that gain is counted. One that runs out of steps may have up to 50 meV left. The size correction (after Kumagai and Oba) uses a static permittivity of 18 to 21 by axis, from our DFT code's perturbation theory with r²SCAN. That functional gives this crystal next to no gap, so the permittivity is a rough one, from a coarse k-mesh that avoids the points of high symmetry.", "A shallow level's depth isn't the hybrid's own, since the model takes its mass and permittivity from the study in r²SCAN."], "caution": "Some of these results are doubtful; see the notes after them.", "values": {"host_band_gap_eV": 0.38, "stable_charges": [1, 0], "further_charges_may_be_stable": true, "transition_levels": [{"charges": "+1/0", "above_valence_band_eV": 0.38, "below_conduction_band_eV": 0.0, "kind": "shallow donor"}]}, "structure": {"cell": {"a": 4.486, "c": 7.684}, "sites": [["Sr", "1a", 0, 0, 0], ["Zn", "2d", "1/3", "2/3", 0.3669], ["Sb", "2d", "1/3", "2/3", 0.729]], "relaxed_in": "r²SCAN+rVV10", "starting_structure": "a measured one from the Crystallography Open Database"}, "ground_state": {"method": "r²SCAN+rVV10", "program": "our DFT code", "energy_above_hull_meV_per_atom": 0, "magnetic_order": "none"}, "notes_on_the_results": {"notes": ["VASP then ran HSE06 on one of the defect's structures and on the perfect cell, with the atoms held. Those are the states that were stable in r²SCAN or might become so, and the hybrid hasn't tested any other charge. The valence-band top is the perfect cell's highest level, moved by r²SCAN's step from its k-point to the true top, and the gap of 0.4 eV is HSE06's by our DFT code. Spin–orbit coupling is left out, and may narrow that gap by up to a few tenths of an eV.", "As the Fermi level rises through the gap, the defect's charge goes from +1 to 0. (+1/0) is shallow: no supercell had that charge, and a hydrogen-like model with a calculated band mass of 0.13 free-electron masses binds it by under 0.01 eV. No negative state was found to be stable in the gap.", "Counting from the valence-band top, the study from r²SCAN+rVV10's energies, in the same gap, has (+1/0) shallow, under 0.01 eV from the conduction-band bottom by a hydrogen-like model.", "At a charge of +1, one Zn atom nearby moves 1.0 Å towards the site, and then has 3 Zn at 2.62 to 2.73 Å and 3 Sb at 2.94 Å.", "No run was made at a charge of 0, so a deeper state there isn't ruled out. No run was made at a negative charge, since the search stops where PBEsol shows no level of the defect's own for more electrons, so such a state isn't ruled out.", "With so narrow a gap in r²SCAN the bands are far from parabolic, so the band mass is rough, and so is a shallow level's depth. Only the nearest neighbours are listed, so longer bonds may be left out.", "In r²SCAN+rVV10 the crystal's bands meet or nearly do, so its step to the valence-band top is rough.", "The remaining notes are on the crystal's structure and ground state.", "Learned potentials relaxed some other structures of this formula and put them higher, and DFT didn't calculate them, so one may still be lower.", "The ground state's bands, in r²SCAN+rVV10, touch or overlap only slightly, and that functional can close a real gap."]}, "run_times": {"this_property": ["Our DFT code, r²SCAN single point, 2 runs (5 atoms): 6 s (75 k-points) and 9 s (847 k-points) on 4 vCPUs (AMD EPYC).", "Our DFT code, r²SCAN single point with band energies, 2 runs (5 atoms, 375 k-points): 7 s (bands at 9 k-points) and 15 s (bands at 203 k-points) on 4 vCPUs (AMD EPYC).", "Our DFT code, r²SCAN single point with band energies (5 atoms, 375 k-points, bands at 679 k-points): 8 s on 16 vCPUs (AMD EPYC).", "Our DFT code, HSE06 single point with band energies, 4 runs (5 atoms, 144 k-points): from 32 s (bands at 1 k-point) to 52 s (bands at 4 k-points) on 16 vCPUs (AMD EPYC), summing to 3.0 min.", "Our DFT code, r²SCAN single point with band energies (5 atoms, 196 k-points, bands at 4 k-points): 6 s on 4 vCPUs (AMD EPYC).", "Our DFT code, r²SCAN DFPT permittivity and Born charges with their ground state (5 atoms, 75 k-points): 2.4 min on 4 vCPUs (AMD EPYC).", "Our DFT code, r²SCAN DFPT Γ-point phonons with their ground state (5 atoms, 75 k-points): 4.7 min on 4 vCPUs (AMD EPYC).", "pydefect, finite-size charge corrections, 8 runs: 2 to 4 s each on 4 vCPUs (AMD EPYC), summing to 24 s.", "Its runs, timed or not, include those on the perfect crystal, and the semilocal search for the defect's structures."]}}